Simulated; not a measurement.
{"formula": "Nb12RuAu3", "space_group": "Pmmm", "property": "electric field gradients and quadrupole couplings", "method": {"name": "r²SCAN", "program": "dft", "known_error": "In our tests on 74 crystals, 83 quadrupole couplings of various elements lay typically 10% from the measured ones, and within 25% four times in five, though small ones can be far off."}, "notes": ["The gradients are for atoms at rest. Vzz is the tensor's principal value of largest size. A coupling is the size of eQVzz/h, for the isotope's tabulated quadrupole moment Q (Stone, IAEA, INDC(NDS)-0833, 2021). A site's number counts its element's sites in the structure's order. The gradients are calculated with harder PAW data than usual, which can change the gradients at elements other than Au by about a tenth.", "Spin–orbit coupling is left out, which can move the gradients at and beside Au. In our tests it moved some heavy elements' by next to nothing, and Bi's in Bi₂Se₃ by over half."], "caution": "Some of these results are doubtful; see the notes after them.", "values": {"sites": {"Nb1": {"Vzz_1e21_V_per_m2": 9.36, "asymmetry": 0.48, "isotope": "93Nb", "quadrupole_coupling_size_MHz": 72.5, "highest_NQR_line_MHz": 11.8}, "Nb2": {"Vzz_1e21_V_per_m2": 8.79, "asymmetry": 0.15, "isotope": "93Nb", "quadrupole_coupling_size_MHz": 68.0, "highest_NQR_line_MHz": 11.3}, "Nb3": {"Vzz_1e21_V_per_m2": 10.9, "asymmetry": 0.62, "isotope": "93Nb", "quadrupole_coupling_size_MHz": 84.2, "highest_NQR_line_MHz": 13.6}, "Nb4": {"Vzz_1e21_V_per_m2": 6.28, "asymmetry": 0.04, "isotope": "93Nb", "quadrupole_coupling_size_MHz": 48.6, "highest_NQR_line_MHz": 8.09}, "Nb5": {"Vzz_1e21_V_per_m2": 8.84, "asymmetry": 0.34, "isotope": "93Nb", "quadrupole_coupling_size_MHz": 68.4, "highest_NQR_line_MHz": 11.3}, "Ru": {"Vzz_1e21_V_per_m2": 0.54, "asymmetry": 0.19, "isotope": "101Ru", "quadrupole_coupling_size_MHz": 6.03, "highest_NQR_line_MHz": 1.8}}}, "structure": {"cell": {"a": 5.195, "b": 5.202, "c": 10.4}, "sites": [["Nb", "2i", 0.2562, 0, 0], ["Nb", "2j", 0.2497, 0, 0.5], ["Nb", "2r", 0, 0.5, 0.1213], ["Nb", "2r", 0, 0.5, 0.3744], ["Nb", "4v", 0.5, 0.2544, 0.2455], ["Ru", "1f", 0.5, 0.5, 0], ["Au", "1h", 0.5, 0.5, 0.5], ["Au", "2q", 0, 0, 0.2491]], "relaxed_in": "r²SCAN", "starting_structure": "a guess, made by putting other elements into another crystal's structure, and relaxing or resizing it with learned potentials"}, "ground_state": {"method": "r²SCAN", "program": "dft", "energy_above_hull_meV_per_atom": 2, "magnetic_order": "none"}, "notes_on_the_results": {"notes": ["At Au1, a coarser mesh of k-points changes the gradient by 24%.", "At Au2, a coarser mesh of k-points changes the gradient by 10%.", "By Löwdin's projections, Au1's d orbitals hold 9.40 electrons, and dxy + dx²−y² − (dxz + dyz)/2 − dz² is 0.00, with z along the axis of Vzz; Au2's d orbitals hold 9.41 electrons, and dxy + dx²−y² − (dxz + dyz)/2 − dz² is 0.00, with z along the axis of Vzz. These counts move charge from anions to cations, so they compare only between sites with like neighbours, and to about 0.03 electron. A positive imbalance makes Vzz more positive, but uneven p orbitals, which aren't counted, often outweigh it.", "At Nb1, Nb2, Nb3, Nb4, Nb5 and Ru, a coarser mesh of k-points may change the gradient by up to a quarter, or by 0.04 × 10²¹ V/m² where it is small.", "Where the asymmetry is near 1, Vzz's sign and axis say little."]}, "run_times": {"this_property": ["r²SCAN single point with electric field gradients, 2 runs (16 atoms, 800 eV cutoff): 40 s (320 k-points) and 60 s (648 k-points) on 16 vCPUs (AMD EPYC).", "r²SCAN single point (16 atoms, 320 k-points): 20 s on 16 vCPUs (AMD EPYC).", "Together these used 32 vCPU-minutes."]}}